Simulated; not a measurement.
{"formula": "Rb2PbSeS", "space_group": "P2_1/m", "property": "Bader charges", "method": {"name": "r²SCAN+rVV10, with Bader's analysis of the density", "program": "our DFT code", "known_error": "In our tests on over 100 crystals, our DFT code's and VASP's mean charges of an element differed by 0.01 e in the median, and by about 0.3 e at most, in perchlorates, where our DFT code's match a calculation with all the electrons."}, "notes": ["A Bader charge is not an oxidation state: in a salt it's usually smaller, and in an alloy it also counts how the atoms share the space.", "Our own script averages the atoms' charges, and gives any maximum of the density on a bond between two like atoms of a non-metal or metalloid to those atoms.", "The values leave out spin–orbit coupling.", "The remaining notes are on the crystal's structure and ground state.", "With spin–orbit coupling a gap in r²SCAN+rVV10 is usually too narrow, so it needn't be nearer the real one than the gap without."], "caution": "The crystal's structure or ground state is in some doubt; see the notes after the results.", "structure": {"cell": {"a": 9.246, "b": 4.392, "c": 9.69, "beta": 101.82}, "sites": [["Rb", "2e", 0.1392, 0.25, 0.3888], ["Rb", "2e", 0.293, 0.25, 0.9107], ["Pb", "2e", 0.5155, 0.25, 0.3651], ["Se", "2e", 0.6287, 0.25, 0.8063], ["S", "2e", 0.7857, 0.25, 0.343]], "relaxed_in": "r²SCAN+rVV10", "starting_structure": "a calculated one from the Alexandria database"}, "values": {"mean_charges_e": {"Rb": 0.8, "Pb": 0.7, "Se": -1.1, "S": -1.2}, "mean_basin_volumes_Å3": {"Rb": 29.6, "Pb": 29.0, "Se": 44.6, "S": 39.8}}, "ground_state": {"method": "r²SCAN+rVV10", "program": "our DFT code", "energy_above_hull_meV_per_atom": 16, "magnetic_order": "none"}, "notes_on_the_results": {"notes": ["The basins leave out 10% of the cell, where the density is under 0.001 electrons per bohr³.", "The remaining notes are on the crystal's structure and ground state.", "Spin–orbit coupling narrows the gap in r²SCAN+rVV10 little, if at all. In our tests on such compounds of Pb, Bi or Po, that gap was typically 20 to 30% narrower than HSE06's, which may itself be too wide."]}, "run_times": {"this_property": ["Our DFT code, r²SCAN+rVV10 single point with Bader charges (10 atoms, 100 k-points): 13 s on 16 vCPUs (Intel Xeon)."]}}